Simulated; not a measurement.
{"material": "amorphous Al₀.₈Sc₀.₂O₁.₅ on monolayer WSe₂", "family": "amorphous insulators on monolayer channels", "design": {"channel": "WSe2", "host": "Al", "guest": "Sc", "share": 0.2, "nitrogen": 0}, "what": "one periodic stack of amorphous Al₀.₈Sc₀.₂O₁.₅ and monolayer WSe₂, with two interfaces", "formula": "Al45Sc11W12H8O88Se24", "method": "A stack is periodic, with one perfect trigonal prismatic sheet of 12 formula units between the two faces of a film of the insulator. The film was melted and quenched alone by the learned potential PET-MAD, with every mass set to 25 u, and four hydrogens on each face, which extra anions balance (two H₂O in an oxide). Restraints kept it within 21 Å, the anions apart, and each hydrogen on an anion near its face. That potential, with D3's dispersion, laid the sheet on the film and set the stack's height. Then r²SCAN+rVV10 relaxed its atoms for up to about eight steps at Γ, and r²SCAN at one other k-point lined up the sheet and the film's middle by the potentials at their atoms. The insulator's edges are medians over 6 cells of the glass alone, which PET-MAD quenched and r²SCAN relaxed. They are from PBE0 with 1/ε∞ of exact exchange, in one snapshot of PET-MAD's zero-point and 300 K vibrations. The sheet is cut from the 2H crystal, as r²SCAN+rVV10 relaxes that. Its edges are the free sheet's in HSE06, each moved as spin–orbit coupling moves r²SCAN's. The code is our DFT code, but for the crystal, the spin–orbit shifts and the glass's ε∞, which are VASP's.", "check_against_measurements": {"summary": "This method failed its check, against 20 barriers for holes by photoemission on MoS₂ and WS₂ of one or more layers. A change of insulator was 1.31 eV off (root mean square), where 0.5 was allowed and predicting no change gives 1.28. The values were 1.0 eV off, and the worst, one each of TiO₂ and ZnO, 2.5 eV. Three changes of channel on silica were 0.95 eV off, against 0.57. Six conduction edges by internal photoemission were from 0.4 eV too low to 1.4 eV too high. These figures are from before hydrogen was tethered to the anions in the melt. The channel's gap, which the barrier for electrons subtracts, is unchecked, as are the density, the permittivity and the bonds.", "properties": {}}, "caveats": ["The barriers rest on the dipoles of the film's faces, which the potential and the assumed amount of hydrogen set, and the standard errors leave that out. The potential feels no long-range field, and nothing keeps a film unpolarised. So a stack's barriers are for the film's middle, between faces whose own can differ by 2 eV. An insulator that is grown on a sheet may meet it quite differently, and its screening of the sheet's gap isn't included.", "A stack has a gap if r²SCAN gives it over 0.3 eV at its one k-point. The others are averaged in, and the mean is unsound if they are the majority.", "By our own rule, a cell is partly crystallised if its cations' strongest Bragg peak is over half a perfect crystal's. Glassy ones have 0.15 to 0.4 of it, and some lie between.", "The hybrid's gaps of these glasses can miss those of real films by about 2 eV either way. Silica's is 9.9 eV against a measured 8.9 (Afanas'ev and Stesmans, 2000).", "The quick quench leaves defects in some films, such as molecules of water, or silicon with under four anions."], "this_stack": {"electron_barrier_ev": 1.307, "hole_barrier_ev": 3.911, "r2scan_gap_at_one_k_point_ev": 2.28}, "mean_of_all_stacks": {"electron_barrier_ev": 1.637, "hole_barrier_ev": 3.582, "percent_with_a_gap": 100.0}, "partly_crystallised": false, "strongest_bragg_peak_of_the_cations": 0.174, "closest_pair_across_without_hydrogen": {"atoms": "Se–O", "angstrom": 2.92}, "hydrogens_on_no_anion": 0, "oxygens_with_two_or_more_hydrogens": 0, "quench_ps": 14.4, "structure_from_learned_potential": {"lattice_angstrom": [[11.424, 0.0, 0.0], [-5.712, 9.894, 0.0], [0.0, 0.0, 24.958]], "sites_fractional": [["W", 0.1744, 0.6708, 0.053], ["Se", 0.8414, 0.3369, 0.9868], ["Se", 0.8397, 0.3357, 0.1202], ["W", 0.3399, 0.0024, 0.0526], ["Se", 0.0059, 0.6695, 0.9869], ["Se", 0.0075, 0.6699, 0.1198], ["W", 0.1723, 0.1681, 0.0546], ["Se", 0.8397, 0.8358, 0.9875], ["Se", 0.8405, 0.8363, 0.1207], ["W", 0.3402, 0.5048, 0.0546], ["Se", 0.0068, 0.1688, 0.9875], ["Se", 0.0063, 0.1694, 0.1209], ["W", 0.5076, 0.8367, 0.0526], ["Se", 0.1737, 0.5029, 0.9873], ["Se", 0.1728, 0.5041, 0.1205], ["W", 0.507, 0.336, 0.0549], ["Se", 0.1727, 0.0032, 0.9868], ["Se", 0.1747, 0.002, 0.1205], ["W", 0.673, 0.6692, 0.0541], ["Se", 0.3398, 0.3374, 0.9897], ["Se", 0.3396, 0.3362, 0.1212], ["W", 0.8401, 0.0028, 0.0539], ["Se", 0.507, 0.6686, 0.987], ["Se", 0.5072, 0.6715, 0.1206], ["W", 0.6749, 0.1692, 0.0531], ["Se", 0.3405, 0.8364, 0.9856], ["Se", 0.342, 0.8375, 0.1187], ["W", 0.8398, 0.5024, 0.0537], ["Se", 0.5081, 0.1712, 0.987], ["Se", 0.5072, 0.1676, 0.1193], ["W", 0.0073, 0.8368, 0.0537], ["Se", 0.6717, 0.5011, 0.9883], ["Se", 0.6737, 0.5028, 0.121], ["W", 0.0068, 0.3358, 0.0539], ["Se", 0.6751, 0.003, 0.9862], ["Se", 0.6729, 0.0025, 0.1201], ["Al", 0.2194, 0.8651, 0.576], ["O", 0.8742, 0.0265, 0.3035], ["O", 0.6344, 0.7638, 0.489], ["O", 0.6442, 0.4003, 0.5704], ["O", 0.9214, 0.5822, 0.5593], ["Al", 0.6703, 0.4264, 0.7551], ["Al", 0.7369, 0.4352, 0.4051], ["O", 0.4126, 0.6582, 0.5767], ["O", 0.2689, 0.4493, 0.6725], ["O", 0.7004, 0.9278, 0.701], ["Al", 0.6803, 0.3679, 0.634], ["O", 0.5494, 0.9524, 0.4275], ["Al", 0.2468, 0.6166, 0.5552], ["O", 0.0957, 0.0282, 0.6125], ["O", 0.4635, 0.1887, 0.2461], ["Al", 0.6333, 0.5395, 0.8429], ["O", 0.8196, 0.7439, 0.6815], ["O", 0.508, 0.5789, 0.8534], ["Sc", 0.9036, 0.9195, 0.6384], ["O", 0.3492, 0.451, 0.3255], ["Al", 0.5329, 0.4225, 0.4563], ["O", 0.2824, 0.2699, 0.5597], ["Al", 0.83, 0.7369, 0.7526], ["Sc", 0.4235, 0.9186, 0.8069], ["O", 0.1373, 0.5507, 0.6119], ["O", 0.8671, 0.1757, 0.3834], ["O", 0.2981, 0.513, 0.7746], ["O", 0.6907, 0.5859, 0.7747], ["O", 0.3666, 0.3774, 0.4278], ["O", 0.2137, 0.5072, 0.5016], ["O", 0.8653, 0.4404, 0.3623], ["O", 0.3535, 0.081, 0.7972], ["O", 0.6068, 0.3711, 0.8283], ["O", 0.5534, 0.248, 0.737], ["O", 0.6616, 0.0289, 0.6012], ["Al", 0.8801, 0.3637, 0.7063], ["O", 0.2578, 0.0136, 0.7048], ["Al", 0.4141, 0.3712, 0.3608], ["Al", 0.5762, 0.1304, 0.7024], ["Al", 0.1315, 0.8527, 0.4323], ["O", 0.4906, 0.4991, 0.5108], ["O", 0.0217, 0.2656, 0.4956], ["O", 0.1623, 0.1378, 0.4712], ["O", 0.1015, 0.7806, 0.6264], ["Al", 0.5446, 0.947, 0.3561], ["O", 0.4659, 0.2687, 0.496], ["O", 0.9039, 0.1, 0.6263], ["Al", 0.7898, 0.4294, 0.5252], ["Al", 0.7676, 0.2448, 0.3635], ["O", 0.7213, 0.4907, 0.4702], ["Al", 0.1707, 0.0877, 0.6733], ["O", 0.3037, 0.247, 0.6886], ["O", 0.4864, 0.9586, 0.719], ["Sc", 0.9635, 0.1038, 0.4457], ["O", 0.1763, 0.3273, 0.8659], ["Al", 0.7989, 0.8765, 0.3486], ["O", 0.765, 0.0423, 0.4834], ["O", 0.9423, 0.4743, 0.479], ["Sc", 0.8546, 0.1438, 0.551], ["Al", 0.1747, 0.5348, 0.6834], ["Sc", 0.2601, 0.8292, 0.6879], ["Al", 0.0109, 0.6072, 0.7668], ["Al", 0.4261, 0.6407, 0.8165], ["O", 0.1047, 0.0527, 0.8213], ["O", 0.8529, 0.1002, 0.7872], ["O", 0.1275, 0.2466, 0.7695], ["O", 0.3461, 0.1923, 0.3556], ["Al", 0.9861, 0.186, 0.3346], ["Sc", 0.2571, 0.3517, 0.4914], ["O", 0.7259, 0.7335, 0.5824], ["Al", 0.6641, 0.8883, 0.4394], ["Al", 0.0346, 0.8413, 0.3204], ["Al", 0.3706, 0.0921, 0.4953], ["O", 0.0702, 0.7102, 0.3245], ["O", 0.8676, 0.7956, 0.3144], ["Sc", 0.4073, 0.0872, 0.3088], ["Al", 0.7282, 0.9351, 0.7735], ["Al", 0.005, 0.5966, 0.6236], ["O", 0.769, 0.2602, 0.5339], ["O", 0.8328, 0.9011, 0.4216], ["O", 0.5458, 0.8084, 0.7815], ["O", 0.3446, 0.7011, 0.6837], ["O", 0.2384, 0.7717, 0.2285], ["Al", 0.4094, 0.578, 0.6406], ["Al", 0.2052, 0.1057, 0.4012], ["O", 0.7746, 0.6237, 0.8838], ["O", 0.0204, 0.01, 0.712], ["O", 0.6804, 0.2624, 0.4194], ["O", 0.3471, 0.7259, 0.8479], ["Al", 0.5595, 0.6572, 0.5463], ["O", 0.8404, 0.4536, 0.7536], ["O", 0.7522, 0.1914, 0.6997], ["Al", 0.058, 0.4217, 0.4651], ["O", 0.5875, 0.4368, 0.3849], ["O", 0.0814, 0.6253, 0.6993], ["Al", 0.1413, 0.0903, 0.5449], ["Al", 0.2365, 0.7561, 0.2974], ["O", 0.2382, 0.0064, 0.5413], ["O", 0.8354, 0.8726, 0.7857], ["Sc", 0.8399, 0.8153, 0.504], ["Al", 0.0578, 0.5724, 0.3683], ["Al", 0.4715, 0.3724, 0.5601], ["O", 0.0896, 0.93, 0.3815], ["O", 0.3654, 0.9172, 0.615], ["Al", 0.4865, 0.1965, 0.843], ["O", 0.0041, 0.794, 0.4853], ["O", 0.3849, 0.8939, 0.3254], ["Al", 0.7594, 0.0679, 0.6596], ["O", 0.5057, 0.5085, 0.6093], ["O", 0.369, 0.3155, 0.781], ["Al", 0.9885, 0.0691, 0.776], ["Sc", 0.1508, 0.9295, 0.7783], ["O", 0.8578, 0.4269, 0.644], ["O", 0.6564, 0.4695, 0.6807], ["O", 0.5318, 0.0728, 0.8527], ["Al", 0.2798, 0.3652, 0.7326], ["O", 0.2063, 0.6047, 0.3249], ["Sc", 0.6454, 0.125, 0.4738], ["O", 0.0401, 0.3931, 0.7204], ["Al", 0.0285, 0.6505, 0.498], ["O", 0.0649, 0.3258, 0.2968], ["Al", 0.5177, 0.8046, 0.7075], ["O", 0.1835, 0.9579, 0.2814], ["O", 0.4883, 0.0545, 0.5239], ["O", 0.1959, 0.7327, 0.5312], ["Al", 0.2346, 0.2276, 0.8302], ["O", 0.552, 0.6759, 0.6809], ["O", 0.62, 0.1165, 0.3301], ["O", 0.0759, 0.5522, 0.8172], ["O", 0.9526, 0.0032, 0.5298], ["O", 0.3534, 0.2135, 0.8789], ["O", 0.5617, 0.1859, 0.6368], ["O", 0.1036, 0.687, 0.4269], ["O", 0.1013, 0.4447, 0.3974], ["O", 0.087, 0.1584, 0.3796], ["O", 0.2895, 0.0084, 0.4367], ["O", 0.2393, 0.8184, 0.7711], ["O", 0.9801, 0.743, 0.7717], ["Al", 0.3761, 0.1887, 0.74], ["O", 0.6376, 0.8572, 0.3617], ["Sc", 0.1006, 0.4015, 0.8019], ["Al", 0.663, 0.6215, 0.6503], ["Al", 0.5206, 0.047, 0.5916], ["Al", 0.2, 0.4506, 0.3329], ["H", 0.5199, 0.2021, 0.2155], ["H", 0.1866, 0.9333, 0.2445], ["H", 0.9043, 0.0009, 0.2718], ["H", 0.1783, 0.6902, 0.2096], ["H", 0.2481, 0.6751, 0.8429], ["H", 0.2103, 0.3674, 0.9005], ["H", 0.807, 0.7181, 0.8892], ["H", 0.3738, 0.2678, 0.911]]}, "structure_after_r2scan": {"lattice_angstrom": [[11.424, 0.0, 0.0], [-5.712, 9.894, 0.0], [0.0, 0.0, 24.958]], "sites_fractional": [["W", 0.1809, 0.6937, 0.0515], ["Se", 0.8484, 0.3602, 0.9848], ["Se", 0.8474, 0.3593, 0.119], ["W", 0.3467, 0.0258, 0.0513], ["Se", 0.0129, 0.6923, 0.9847], ["Se", 0.014, 0.6925, 0.1188], ["W", 0.1792, 0.1914, 0.0529], ["Se", 0.8463, 0.8583, 0.9854], ["Se", 0.8471, 0.859, 0.119], ["W", 0.3477, 0.5284, 0.0528], ["Se", 0.0135, 0.192, 0.9855], ["Se", 0.0129, 0.1923, 0.1195], ["W", 0.5148, 0.86, 0.0511], ["Se", 0.1809, 0.5263, 0.9852], ["Se", 0.1803, 0.5273, 0.1191], ["W", 0.5143, 0.3596, 0.0534], ["Se", 0.1791, 0.0256, 0.9851], ["Se", 0.181, 0.025, 0.1193], ["W", 0.6795, 0.6914, 0.0524], ["Se", 0.347, 0.3607, 0.9876], ["Se", 0.3464, 0.3598, 0.1198], ["W", 0.8469, 0.0259, 0.0521], ["Se", 0.5141, 0.6923, 0.9848], ["Se", 0.5143, 0.6947, 0.1193], ["W", 0.6824, 0.1928, 0.0516], ["Se", 0.3474, 0.8599, 0.984], ["Se", 0.3492, 0.8609, 0.1176], ["W", 0.8466, 0.5257, 0.0521], ["Se", 0.5156, 0.1941, 0.9855], ["Se", 0.5147, 0.1912, 0.1181], ["W", 0.014, 0.859, 0.0521], ["Se", 0.6782, 0.5236, 0.986], ["Se", 0.681, 0.5261, 0.1199], ["W", 0.0141, 0.3594, 0.0523], ["Se", 0.6819, 0.0265, 0.9843], ["Se", 0.6803, 0.0258, 0.1187], ["Al", 0.2158, 0.8585, 0.5769], ["O", 0.872, 0.0167, 0.3045], ["O", 0.6317, 0.7566, 0.4898], ["O", 0.6418, 0.3937, 0.5706], ["O", 0.9184, 0.5756, 0.5597], ["Al", 0.6684, 0.4215, 0.7556], ["Al", 0.7341, 0.4272, 0.405], ["O", 0.4102, 0.6529, 0.577], ["O", 0.2678, 0.4445, 0.6728], ["O", 0.7003, 0.923, 0.7015], ["Al", 0.6781, 0.3616, 0.6343], ["O", 0.5473, 0.9457, 0.4283], ["Al", 0.2441, 0.6103, 0.5557], ["O", 0.094, 0.0219, 0.6132], ["O", 0.4661, 0.1898, 0.2495], ["Al", 0.6353, 0.5385, 0.8428], ["O", 0.8179, 0.7388, 0.682], ["O", 0.5076, 0.5742, 0.8537], ["Sc", 0.9023, 0.9151, 0.6397], ["O", 0.3454, 0.4425, 0.3253], ["Al", 0.5301, 0.415, 0.4562], ["O", 0.2799, 0.2633, 0.5602], ["Al", 0.8291, 0.7325, 0.753], ["Sc", 0.4249, 0.9152, 0.8079], ["O", 0.1346, 0.5442, 0.6126], ["O", 0.8643, 0.167, 0.3839], ["O", 0.2966, 0.509, 0.7747], ["O", 0.688, 0.5813, 0.7737], ["O", 0.3645, 0.3719, 0.4277], ["O", 0.2108, 0.5001, 0.5023], ["O", 0.8631, 0.4322, 0.3625], ["O", 0.3533, 0.0777, 0.7988], ["O", 0.6076, 0.3691, 0.8289], ["O", 0.552, 0.2429, 0.7376], ["O", 0.6581, 0.0219, 0.602], ["Al", 0.8785, 0.3576, 0.707], ["O", 0.2551, 0.0082, 0.7067], ["Al", 0.4112, 0.3634, 0.3606], ["Al", 0.5742, 0.1248, 0.7031], ["Al", 0.1288, 0.8449, 0.4325], ["O", 0.4888, 0.4922, 0.5108], ["O", 0.0194, 0.2587, 0.4952], ["O", 0.16, 0.1308, 0.4716], ["O", 0.0979, 0.7735, 0.6271], ["Al", 0.5406, 0.9386, 0.357], ["O", 0.4621, 0.2615, 0.4962], ["O", 0.9017, 0.0941, 0.6262], ["Al", 0.7876, 0.4224, 0.5253], ["Al", 0.7652, 0.2365, 0.3636], ["O", 0.7185, 0.4827, 0.4702], ["Al", 0.1697, 0.0826, 0.6739], ["O", 0.3027, 0.2418, 0.6892], ["O", 0.4856, 0.9533, 0.7197], ["Sc", 0.961, 0.096, 0.4459], ["O", 0.1772, 0.3246, 0.8662], ["Al", 0.7944, 0.8668, 0.3494], ["O", 0.7626, 0.0346, 0.4842], ["O", 0.9406, 0.4673, 0.4799], ["Sc", 0.8547, 0.1383, 0.5511], ["Al", 0.1732, 0.5295, 0.6844], ["Sc", 0.2574, 0.8234, 0.6891], ["Al", 0.0084, 0.6016, 0.7675], ["Al", 0.4252, 0.6358, 0.817], ["O", 0.1047, 0.0504, 0.8218], ["O", 0.8521, 0.0961, 0.7874], ["O", 0.1263, 0.2429, 0.7696], ["O", 0.3437, 0.1843, 0.3568], ["Al", 0.9835, 0.1773, 0.3351], ["Sc", 0.2549, 0.3446, 0.4915], ["O", 0.7249, 0.7277, 0.5825], ["Al", 0.6605, 0.8803, 0.4401], ["Al", 0.0307, 0.8334, 0.321], ["Al", 0.3674, 0.0848, 0.4957], ["O", 0.0681, 0.7037, 0.325], ["O", 0.8619, 0.783, 0.3168], ["Sc", 0.4036, 0.0787, 0.3092], ["Al", 0.7281, 0.931, 0.7741], ["Al", 0.0023, 0.5901, 0.6239], ["O", 0.7668, 0.2533, 0.5341], ["O", 0.8291, 0.8933, 0.4224], ["O", 0.5459, 0.8038, 0.7818], ["O", 0.3442, 0.6968, 0.6842], ["O", 0.2413, 0.7731, 0.2292], ["Al", 0.4079, 0.5743, 0.6411], ["Al", 0.2027, 0.0975, 0.4017], ["O", 0.7829, 0.6304, 0.8796], ["O", 0.0181, 0.0068, 0.7119], ["O", 0.6786, 0.2549, 0.4195], ["O", 0.3473, 0.7216, 0.8482], ["Al", 0.5567, 0.6495, 0.5469], ["O", 0.8385, 0.4483, 0.7537], ["O", 0.7502, 0.186, 0.6997], ["Al", 0.0562, 0.4156, 0.4651], ["O", 0.5846, 0.4282, 0.3849], ["O", 0.0811, 0.6205, 0.7005], ["Al", 0.1387, 0.0835, 0.5456], ["Al", 0.2332, 0.7485, 0.2975], ["O", 0.2347, 0.9989, 0.5416], ["O", 0.8357, 0.8687, 0.7862], ["Sc", 0.8364, 0.8081, 0.5051], ["Al", 0.0554, 0.565, 0.3682], ["Al", 0.4694, 0.3663, 0.5605], ["O", 0.0854, 0.9223, 0.3822], ["O", 0.3619, 0.9119, 0.6159], ["Al", 0.4878, 0.1946, 0.8442], ["O", 0.0001, 0.7864, 0.4854], ["O", 0.3806, 0.8857, 0.3268], ["Al", 0.7578, 0.0624, 0.6598], ["O", 0.5048, 0.5055, 0.6088], ["O", 0.3676, 0.3113, 0.7814], ["Al", 0.9879, 0.0656, 0.7763], ["Sc", 0.1507, 0.9243, 0.7811], ["O", 0.8557, 0.4215, 0.6447], ["O", 0.6535, 0.4634, 0.6806], ["O", 0.5352, 0.072, 0.8523], ["Al", 0.2784, 0.3606, 0.7329], ["O", 0.2018, 0.5958, 0.3238], ["Sc", 0.6431, 0.1178, 0.4745], ["O", 0.0386, 0.3878, 0.7209], ["Al", 0.0254, 0.6434, 0.4984], ["O", 0.0609, 0.3167, 0.2973], ["Al", 0.5173, 0.7997, 0.7081], ["O", 0.179, 0.9518, 0.2822], ["O", 0.4853, 0.0473, 0.5244], ["O", 0.1926, 0.7261, 0.532], ["Al", 0.235, 0.2245, 0.831], ["O", 0.551, 0.6709, 0.6813], ["O", 0.6171, 0.1077, 0.3311], ["O", 0.0733, 0.5463, 0.8176], ["O", 0.9507, 0.9973, 0.5302], ["O", 0.3552, 0.2134, 0.8796], ["O", 0.5588, 0.1798, 0.6373], ["O", 0.1002, 0.6792, 0.4272], ["O", 0.1, 0.4385, 0.3976], ["O", 0.0856, 0.152, 0.3803], ["O", 0.2862, 0.0008, 0.4372], ["O", 0.2398, 0.8145, 0.7723], ["O", 0.98, 0.739, 0.771], ["Al", 0.3744, 0.1836, 0.7411], ["O", 0.6335, 0.8482, 0.3624], ["Sc", 0.0988, 0.3961, 0.8033], ["Al", 0.6615, 0.616, 0.6508], ["Al", 0.5176, 0.0405, 0.5922], ["Al", 0.1964, 0.4425, 0.3328], ["H", 0.5145, 0.2132, 0.2161], ["H", 0.1826, 0.9286, 0.2451], ["H", 0.8981, 0.9925, 0.2714], ["H", 0.1911, 0.6952, 0.2068], ["H", 0.2483, 0.6719, 0.844], ["H", 0.2152, 0.3681, 0.8999], ["H", 0.8161, 0.7256, 0.8831], ["H", 0.3791, 0.2754, 0.9095]]}, "definitions": "The barrier for holes is the channel's valence edge less the insulator's, and that for electrons is the insulator's conduction edge less the channel's. By our own rule, the glass's valence edge passes over one filled level for every 20 anions, which in oxides usually puts it 0.2 to 0.7 eV under the highest, and with nitrogen can put it further. Its conduction edge passes over up to as many empty levels that are spread over fewer than ten atoms.", "run_times": ["r²SCAN and HSE06 on the channel in our DFT code, 2 runs (3 to 12 atoms): 24 to 45 s each on 16 vCPUs (AMD EPYC, Intel Xeon).", "melt, quench and vibrations of the glass with PET-MAD, 6 runs (125 atoms): 2,991 to 3,122 s each on 4 vCPUs (AMD EPYC).", "r²SCAN relaxation of the glass in our DFT code, 6 runs (125 atoms): 108 to 453 s each on 16 vCPUs (AMD EPYC, Intel Xeon).", "levels of the glass in our DFT code, once with HSE06 and twice with dielectric-dependent PBE0, 6 runs (125 atoms): 178 to 411 s each on 16 vCPUs (AMD EPYC, Intel Xeon).", "melt and quench of the film with PET-MAD, 16 runs (152 atoms): 2,308 to 3,425 s each on 4 vCPUs (AMD EPYC).", "relaxation of the sheet on the film with PET-MAD and D3, 16 runs (188 atoms): 581 to 938 s each on 4 vCPUs (AMD EPYC).", "r²SCAN+rVV10 relaxation of the stack in our DFT code, 16 runs (188 atoms): 78 to 265 s each on 16 vCPUs (AMD EPYC, Intel Xeon)."]}